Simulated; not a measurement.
{"formula": "TlCu2MnS4", "space_group": "I-42m", "property": "electric field gradients and quadrupole couplings", "method": {"name": "r²SCAN", "program": "dft", "known_error": "In our tests on 74 crystals, none a known magnet or with a U, 83 quadrupole couplings lay typically 10% from the measured ones, but small ones can be far off, and in four salts with nearly degenerate d orbitals Fe's Mössbauer splittings were mostly 1.6 to 3 times too large."}, "notes": ["The gradients are for atoms at rest. Vzz is the tensor's principal value of largest size. A coupling is the size of eQVzz/h, for the isotope's tabulated quadrupole moment Q (Stone, IAEA, INDC(NDS)-0833, 2021).", "Spin–orbit coupling is left out, which can move the gradients at and beside Tl. In our tests it moved some heavy elements' by next to nothing, and Bi's in Bi₂Se₃ by over half.", "We haven't compared a gradient at Tl with measurement, so the known error doesn't cover it.", "The gradients are those of the magnetic state, whose order, uneven filling of the orbitals or slight distortion can give a site a gradient or an asymmetry that the structure's symmetry forbids. Where it makes a site's atoms differ, the largest is given. An NQR line leaves out the hyperfine field of that order, which would split it.", "The remaining notes are on the crystal's structure and ground state.", "Without a U, r²SCAN can turn an insulating sulfide or selenide with moments into a metal, as r²SCAN did GaV₄S₈ in our tests, though most such metals had no gap in HSE06 either.", "r²SCAN can give a metal moments that are too large, or that the real one lacks, and can choose the wrong order."], "caution": "Some of these results are doubtful; see the notes after them.", "values": {"sites": {"Tl": {"Vzz_1e21_V_per_m2": 0.07, "asymmetry": 0.0}, "Cu": {"Vzz_1e21_V_per_m2": -0.65, "asymmetry": 0.0, "Vzz_axis": "along c", "isotope": "63Cu", "quadrupole_coupling_size_MHz": 3.48, "highest_NQR_line_MHz": 1.74}, "Mn": {"Vzz_1e21_V_per_m2": -1.43, "asymmetry": 0.0, "isotope": "55Mn", "quadrupole_coupling_size_MHz": 11.4, "highest_NQR_line_MHz": 3.43}, "S": {"Vzz_1e21_V_per_m2": 7.27, "asymmetry": 0.04, "isotope": "33S", "quadrupole_coupling_size_MHz": 12.2, "highest_NQR_line_MHz": 6.1}}}, "structure": {"cell": {"a": 5.487, "c": 10.889}, "sites": [["Tl", "2a", 0, 0, 0], ["Cu", "4d", 0, 0.5, 0.25], ["Mn", "2b", 0, 0, 0.5], ["S", "8i", 0.2325, 0.2325, 0.3611]], "relaxed_in": "r²SCAN", "starting_structure": "a calculated one from the Alexandria database"}, "ground_state": {"method": "r²SCAN", "program": "dft", "energy_above_hull_meV_per_atom": 30, "magnetic_order": "ferromagnetic"}, "notes_on_the_results": {"notes": ["At Cu, a coarser mesh of k-points changes the gradient by 12%.", "By Löwdin's projections, Cu's d orbitals hold 9.69 electrons, and dxy + dx²−y² − (dxz + dyz)/2 − dz² is −0.04, with z along the axis of Vzz. These counts move charge from anions to cations, so they compare only between sites with like neighbours, and to about 0.03 electron. A positive imbalance makes Vzz more positive, but uneven p orbitals, which aren't counted, often outweigh it.", "At Tl, Mn and S, a coarser mesh of k-points may change the gradient by up to a quarter, or by 0.04 × 10²¹ V/m² where it is small.", "The remaining notes are on the crystal's structure and ground state.", "The Mn ions lie on a symmetry axis and, by a rough count from the net moment, may have their d level partly filled. Uniform strains that split it led to no clearly lower state, but no run started from a Jahn–Teller distortion that alternates from ion to ion. So r²SCAN could have missed a gap that needs such a distortion, or an order of the orbitals or charges."]}, "run_times": {"this_property": ["r²SCAN single point with electric field gradients, 2 runs (8 atoms, spin-polarised): 40 s (1,152 k-points) and 3.0 min (15×15×15 k-mesh) on 16 vCPUs (Intel Xeon).", "r²SCAN single point (8 atoms, 600 k-points, spin-polarised): 2.7 min on 4 vCPUs (Intel Xeon).", "Together these used 69 vCPU-minutes."]}}